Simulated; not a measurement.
{"series": "Binding of L, with a charge of −2, to give Ge(II) with 1 × L, at a net charge of 0", "what_changes": "the ligand L", "about": "These values are gathered from the members' own records, and the series may have further members that aren't given here. A pair of members is compared in the methods that have both. The methods disagree on it if two put it in opposite orders, each by more than any stated margin, and it's otherwise too close to tell if one is within that margin. Signs are counted likewise. A percentage is null where the mean size is within the margin. Agreement between methods doesn't show that they're right.", "quantities": [{"quantity": "log₁₀ K of binding, with 12 outer waters", "methods_and_checks": ["Single points in def2-TZVPD and SMD water, with any CCSD(T) in a local approximation (DLPNO) and near its basis limit, on B3LYP-D4's structures and vibrations of the lowest forms that a learned potential proposed, at 25 °C. Any CCSD(T) has ωB97M-V's outer waters. All methods share their arrangements, which scatter by about 6 kJ/mol a solute, so small differences between members may be chance. Against 553 binding constants that were measured, or follow from measured constants, ωB97M-V's values with 12 outer waters were 2.5 powers of ten off on average (50% of their mean size), with a mean error of +1.8. The other methods' average misses were: PBE0-D3(BJ) 3.3, r²SCAN-D4 2.9, CCSD(T) 2.5 (on 131). Between like-charged cases that differ only in the ion or the ligand, the 2741 changes were off by 67% of their measured mean size, and 92% of the 1754 of a power of ten or more had the right sign. Within one oxidation state, the 2708 changes were off by 67% of their measured mean size, and 92% of the 1736 of a power of ten or more had the right sign. The check of ωB97M-V, whose marks were 2 powers of ten, 50% and 85%, was missed."], "members": [{"member": "L-tartrate, as C₄H₄O₆²⁻", "note": "[Ge(H₂O)₄]²⁺ + C₄H₄O₆²⁻ ⇌ [Ge(C₄H₄O₆)(H₂O)] + 3 H₂O.", "ωB97M-V": 12.9, "PBE0-D3(BJ)": 14.3, "r²SCAN-D4": 13.3}, {"member": "catecholate, as C₆H₄O₂²⁻", "note": "[Ge(H₂O)₄]²⁺ + C₆H₄O₂²⁻ ⇌ [Ge(C₆H₄O₂)(H₂O)] + 3 H₂O.", "ωB97M-V": 28.7, "PBE0-D3(BJ)": 28.0, "r²SCAN-D4": 25.5}, {"member": "malonate, as C₃H₂O₄²⁻", "note": "[Ge(H₂O)₄]²⁺ + C₃H₂O₄²⁻ ⇌ [Ge(C₃H₂O₄)(H₂O)] + 3 H₂O.", "ωB97M-V": 10.0, "PBE0-D3(BJ)": 11.4, "r²SCAN-D4": 10.1}, {"member": "oxalate, as C₂O₄²⁻", "note": "[Ge(H₂O)₄]²⁺ + C₂O₄²⁻ ⇌ [Ge(C₂O₄)(H₂O)] + 3 H₂O.", "ωB97M-V": 11.4, "PBE0-D3(BJ)": 12.2, "r²SCAN-D4": 10.8}, {"member": "phosphate, as HPO₄²⁻", "note": "[Ge(H₂O)₄]²⁺ + HPO₄²⁻ ⇌ [Ge(H₂PO₄)(OH)(H₂O)] + 2 H₂O.", "ωB97M-V": 9.5, "PBE0-D3(BJ)": 10.9, "r²SCAN-D4": 9.1}], "agreement": {"margin": 0.5, "all methods": {"on_each_member's_sign": {"agree": 5, "disagree": 0}, "on_each_pair's_order": {"agree": 9, "disagree": 0, "too_close_to_tell": 1}}, "PBE0-D3(BJ) against ωB97M-V": {"on_each_member's_sign": {"agree": 5, "disagree": 0}, "on_each_pair's_order": {"agree": 9, "disagree": 0, "too_close_to_tell": 1}, "mean_difference": 0.86, "mean_absolute_difference_as_percent_of_the_mean_size": 7.9, "mean_absolute_difference_in_changes_between_members_as_percent_of_their_mean_size": 11.6}, "r²SCAN-D4 against ωB97M-V": {"on_each_member's_sign": {"agree": 5, "disagree": 0}, "on_each_pair's_order": {"agree": 9, "disagree": 0, "too_close_to_tell": 1}, "mean_difference": -0.74, "mean_absolute_difference_as_percent_of_the_mean_size": 6.5, "mean_absolute_difference_in_changes_between_members_as_percent_of_their_mean_size": 19.1}}}, {"quantity": "log₁₀ K of binding, with no outer waters", "methods_and_checks": ["Single points in def2-TZVPD and SMD water, with any CCSD(T) in a local approximation (DLPNO) and near its basis limit, on B3LYP-D4's structures and vibrations of the lowest forms that a learned potential proposed, at 25 °C. Each species' form was chosen by ωB97M-V, allowing for outer waters, and so needn't be its lowest without them, or in another method. Against 553 binding constants that were measured, or follow from measured constants, ωB97M-V's values with no outer waters were 9.3 powers of ten off on average (185% of their mean size), with a mean error of +9.3. The other methods' average misses were: PBE0-D3(BJ) 10.0, r²SCAN-D4 10.1, LC-ωPBE-D3(BJ) 10.4, CCSD(T) 9.1 (on 188). Between like-charged cases that differ only in the ion or the ligand, the 2741 changes were off by 121% of their measured mean size, and 93% of the 1754 of a power of ten or more had the right sign. Within one oxidation state, the 2708 changes were off by 120% of their measured mean size, and 93% of the 1736 of a power of ten or more had the right sign. The check of ωB97M-V, whose marks were 2 powers of ten, 50% and 85%, was missed."], "members": [{"member": "L-tartrate, as C₄H₄O₆²⁻", "note": "[Ge(H₂O)₄]²⁺ + C₄H₄O₆²⁻ ⇌ [Ge(C₄H₄O₆)(H₂O)] + 3 H₂O.", "ωB97M-V": 26.7, "PBE0-D3(BJ)": 27.5, "r²SCAN-D4": 27.0, "LC-ωPBE-D3(BJ)": 29.0, "CCSD(T)": 30.3}, {"member": "catecholate, as C₆H₄O₂²⁻", "note": "[Ge(H₂O)₄]²⁺ + C₆H₄O₂²⁻ ⇌ [Ge(C₆H₄O₂)(H₂O)] + 3 H₂O.", "ωB97M-V": 52.1, "PBE0-D3(BJ)": 52.2, "r²SCAN-D4": 51.2, "LC-ωPBE-D3(BJ)": 54.8, "CCSD(T)": 54.7}, {"member": "malonate, as C₃H₂O₄²⁻", "note": "[Ge(H₂O)₄]²⁺ + C₃H₂O₄²⁻ ⇌ [Ge(C₃H₂O₄)(H₂O)] + 3 H₂O.", "ωB97M-V": 28.3, "PBE0-D3(BJ)": 29.3, "r²SCAN-D4": 28.8, "LC-ωPBE-D3(BJ)": 30.5, "CCSD(T)": 31.8}, {"member": "oxalate, as C₂O₄²⁻", "note": "[Ge(H₂O)₄]²⁺ + C₂O₄²⁻ ⇌ [Ge(C₂O₄)(H₂O)] + 3 H₂O.", "ωB97M-V": 27.8, "PBE0-D3(BJ)": 28.0, "r²SCAN-D4": 27.8, "LC-ωPBE-D3(BJ)": 29.5, "CCSD(T)": 31.6}, {"member": "phosphate, as HPO₄²⁻", "note": "[Ge(H₂O)₄]²⁺ + HPO₄²⁻ ⇌ [Ge(H₂PO₄)(OH)(H₂O)] + 2 H₂O.", "ωB97M-V": 30.5, "PBE0-D3(BJ)": 31.9, "r²SCAN-D4": 32.2, "LC-ωPBE-D3(BJ)": 32.2, "CCSD(T)": 33.0}], "agreement": {"margin": 0.5, "all methods": {"on_each_member's_sign": {"agree": 5, "disagree": 0}, "on_each_pair's_order": {"agree": 8, "disagree": 0, "too_close_to_tell": 2}}, "PBE0-D3(BJ) against ωB97M-V": {"on_each_member's_sign": {"agree": 5, "disagree": 0}, "on_each_pair's_order": {"agree": 8, "disagree": 0, "too_close_to_tell": 2}, "mean_difference": 0.7, "mean_absolute_difference_as_percent_of_the_mean_size": 2.1, "mean_absolute_difference_in_changes_between_members_as_percent_of_their_mean_size": 6.4}, "r²SCAN-D4 against ωB97M-V": {"on_each_member's_sign": {"agree": 5, "disagree": 0}, "on_each_pair's_order": {"agree": 9, "disagree": 0, "too_close_to_tell": 1}, "mean_difference": 0.32, "mean_absolute_difference_as_percent_of_the_mean_size": 2.1, "mean_absolute_difference_in_changes_between_members_as_percent_of_their_mean_size": 10.7}, "LC-ωPBE-D3(BJ) against ωB97M-V": {"on_each_member's_sign": {"agree": 5, "disagree": 0}, "on_each_pair's_order": {"agree": 8, "disagree": 0, "too_close_to_tell": 2}, "mean_difference": 2.12, "mean_absolute_difference_as_percent_of_the_mean_size": 6.4, "mean_absolute_difference_in_changes_between_members_as_percent_of_their_mean_size": 4.9}, "CCSD(T) against ωB97M-V": {"on_each_member's_sign": {"agree": 5, "disagree": 0}, "on_each_pair's_order": {"agree": 9, "disagree": 0, "too_close_to_tell": 1}, "mean_difference": 3.2, "mean_absolute_difference_as_percent_of_the_mean_size": 9.7, "mean_absolute_difference_in_changes_between_members_as_percent_of_their_mean_size": 6.7}}}, {"quantity": "the product's shortest bond from the centre to that ligand, in Å", "methods_and_checks": ["B3LYP-D4 in C-PCM water, with no outer waters. Each species' form was chosen by ωB97M-V, allowing for outer waters, and so needn't be its lowest without them, or in another method."], "members": [{"member": "L-tartrate, as C₄H₄O₆²⁻", "note": "In [Ge(C₄H₄O₆)(H₂O)].", "B3LYP-D4": 1.87}, {"member": "catecholate, as C₆H₄O₂²⁻", "note": "In [Ge(C₆H₄O₂)(H₂O)].", "B3LYP-D4": 1.895}, {"member": "malonate, as C₃H₂O₄²⁻", "note": "In [Ge(C₃H₂O₄)(H₂O)].", "B3LYP-D4": 1.92}, {"member": "oxalate, as C₂O₄²⁻", "note": "In [Ge(C₂O₄)(H₂O)].", "B3LYP-D4": 1.957}, {"member": "phosphate, as HPO₄²⁻", "note": "In [Ge(H₂PO₄)(OH)(H₂O)].", "B3LYP-D4": 1.95}]}]}